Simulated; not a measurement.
{"formula": "BaIrGa", "space_group": "P4/nmm", "property": "Mössbauer parameters", "of": {"nucleus": "193Ir"}, "method": {"name": "r²SCAN+rVV10", "program": "dft", "known_error": "These runs use's own PAW data, which differ from the ground state's."}, "notes": ["Spin–orbit coupling is left out, which can move the gradients at and beside Ir. In our tests it moved some heavy elements' by next to nothing, and Bi's in Bi₂Se₃ by over half."], "caution": "The crystal's structure or ground state is in some doubt; see the notes after the results.", "values": {"sites": {"Ir": {"isomer_shift_mm_per_s": -0.03, "quadrupole_splitting_mm_per_s": 4.11, "Vzz_1e21_V_per_m2": 26.6, "asymmetry": 0, "Vzz_axis": "along c"}}}, "structure": {"origin_choice": 2, "cell": {"a": 4.424, "c": 8.009}, "sites": [["Ba", "2c", 0.25, 0.25, 0.3036], ["Ir", "2a", 0.75, 0.25, 0], ["Ga", "2c", 0.25, 0.25, 0.8497]], "relaxed_in": "r²SCAN+rVV10", "starting_structure": "a calculated one from the Alexandria database"}, "ground_state": {"method": "r²SCAN+rVV10", "program": "dft", "energy_above_hull_meV_per_atom": 1, "magnetic_order": "none"}, "notes_on_the_results": {"notes": ["The parameters are for atoms at rest. Velocities are for the γ ray of 73 keV. The splitting has the sign of eQVzz, for the ground level's tabulated quadrupole moment Q of +751 mb (Stone, IAEA, INDC(NDS)-0833, 2021).", "By Löwdin's projections in the DFT code, Ir's d orbitals hold 8.12 electrons, and dxy + dx²−y² − (dxz + dyz)/2 − dz² is −0.24, with z along the axis of Vzz. These counts move charge from anions to cations, so they compare only between sites with like neighbours, and to about 0.03 electron. A positive imbalance makes Vzz more positive, but uneven p orbitals, which aren't counted, often outweigh it.", "The isomer shift is against Ir metal, from the density at the nucleus by a straight line that is fitted to the measured shifts of 7 sites. So few sites make the known error itself unsure, and five of them are complex ions, which we calculated in salts of our own choice.", "The remaining notes are on the crystal's structure and ground state.", "The ground state's bands, in r²SCAN+rVV10, touch or overlap only slightly, and that functional can close a real gap.", "Spin–orbit coupling takes the ground state's density of states at the Fermi level from 0.09 to 0.19 per eV per atom."]}, "run_times": {"this_property": ["r²SCAN+rVV10 single point with electric field gradients (6 atoms, 2,366 k-points): 49 s on 4 vCPUs (Intel Xeon).", "r²SCAN+rVV10 single point with electric field gradients on a coarser k-mesh as a check (6 atoms, 1,152 k-points): 42 s on 4 vCPUs (Intel Xeon).", "r²SCAN+rVV10 single point (6 atoms, 576 k-points): 20 s on 4 vCPUs (AMD EPYC).", "Together these used 7.4 vCPU-minutes."]}}